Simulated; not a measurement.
{"formula": "Ti8FeCu3", "space_group": "P4/mmm", "property": "plasma frequency and Fermi velocity", "method": {"name": "r²SCAN", "program": "The DFT code and BoltzTraP2 26.3.1", "known_error": "In our tests on 28 metals, its plasma frequencies missed the measured ones by 13% in the median and were mostly too high, most of all in the magnets Fe and FeSn, at 1.7 and 2.6 times the measured."}, "notes": ["BoltzTraP2 interpolated the bands from 306 irreducible k-points. The sums over the Fermi surface are at 300 K, without spin–orbit coupling. The plasma frequency is Drude's, unscreened. All electrons are taken to have one mean free path λ, which isn't calculated. Correlations that make electrons heavier are left out.", "The remaining notes are on the crystal's structure and ground state.", "r²SCAN puts the magnetic metals Cr, Fe and Co too low in energy beside many of their compounds, so one that has been made can seem unstable, most of all where that element is among its competing phases."], "values": {"plasma_frequency_eV": 3.31, "rms_fermi_velocity_1e5_m_per_s": 3.32, "resistivity_times_mean_free_path_1e-16_ohm_m2": 16.0, "lowest_plasma_frequency_eV": 2.3, "highest_plasma_frequency_eV": 3.71, "resistivity_times_mean_free_path_along_best_axis_1e-16_ohm_m2": 12.3, "resistivity_times_mean_free_path_along_worst_axis_1e-16_ohm_m2": 39.3}, "structure": {"cell": {"a": 2.937, "c": 20.765}, "sites": [["Ti", "2g", 0, 0, 0.1618], ["Ti", "2g", 0, 0, 0.3271], ["Ti", "2h", 0.5, 0.5, 0.0709], ["Ti", "2h", 0.5, 0.5, 0.4177], ["Fe", "1a", 0, 0, 0], ["Cu", "1b", 0, 0, 0.5], ["Cu", "2h", 0.5, 0.5, 0.2446]], "relaxed_in": "r²SCAN", "starting_structure": "a calculated one, made by putting other elements into a structure from the Materials Project or the Crystallography Open Database and relaxing it with the learned potential PET-OMat"}, "ground_state": {"method": "r²SCAN", "program": "dft", "energy_above_hull_meV_per_atom": 18, "magnetic_order": "none"}, "notes_on_the_results": {"notes": ["The plasma frequency is 3.71 eV in the ab plane and 2.30 along c, with a root mean square of 3.31. On their own k-mesh, these sums have 0.57 states per eV and atom at the Fermi level.", "The resistivity times λ is 12.3 × 10⁻¹⁶ Ω m² in the ab plane and 39.3 along c, with a harmonic mean of 16.0."]}, "run_times": {"this_property": ["r²SCAN single point with band energies (12 atoms, 242 k-points, bands at 63 k-points): 28 s on 4 vCPUs (AMD EPYC).", "r²SCAN single point with band energies, 4 runs (12 atoms, 242 k-points): from 13 s (bands at 135 k-points) to 23 s (bands at 306 k-points) on 16 vCPUs (AMD EPYC), summing to 78 s.", "BoltzTraP2, band interpolation and Boltzmann transport, 3 runs (12 atoms, 12 bands): from 3 s (63 irreducible k-points) to 5 s (306 irreducible k-points) on 4 vCPUs (Intel Xeon), summing to 12 s.", "Together these used 23 vCPU-minutes."]}}